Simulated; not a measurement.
{"material": "amorphous SiO₂/largely crystalline HfO₂ with an oxide layer of 50% Li and 50% U", "family": "dipole layers between amorphous silica and largely crystalline hafnia", "design": {"dopant": "Li", "codopant": "U", "share": 50}, "added_cations_1e14_per_cm2": {"Li": 3.63, "U": 3.63}, "method": "Learned potentials made this structure. NEP89 quenched the two films, and PET-MAD relaxed them, and then, with every mass set to 25 u, melted the middle of the stack at 5000 K, held it at 3200 K for 4.5 ps, cooled it to 1400 K in 9 ps and then to 100 K, and relaxed it. r²SCAN at 500 eV (PAW, Γ point, dipole correction) then relaxed it for up to 12 steps, towards 0.12 eV/Å. Atoms tagged 0 stayed where the potentials put them, and those tagged 2 moved as one body. The undoped stacks' and crystalline oxides' values were calculated beforehand in the DFT code, with the same PAW files. A threshold shift is the vacuum step of a blank, which is the same stack with a layer of HfO₂, less this stack's.", "check_against_measurements": "This method missed its check: for six elements, differences between mean shifts were 0.32 V off, where 0.25 was allowed and predicting no change gives 0.44. That supports a large change's direction, and not its size. The other quantities are unchecked. No measured shift was compared for Li. No measured shift was compared for U.", "limits": "There is no silicon channel, gate metal or fixed charge, and the layer was put at the interface by hand. The potentials have no explicit long-range electrostatics. PET-MAD's energies favour large dipoles more than r²SCAN's do, so it probably exaggerates differences between layers. The slab's free faces can set its gap. The melt's height is fixed by an assumed volume for each oxide, which the added thickness mostly repeats.", "note": "This is one small glass. Its step scatters from glass to glass by 0.6 to 1.2 V, depending on the layer, so only the mean of many is a prediction. A state's shares are as the DFT code divides it among the atoms, and another division would give other shares.", "zero_of_the_shifts": "The blank only adds HfO₂ to HfO₂, which should shift nothing, yet its vacuum step lies 0.26 ± 0.05 V from that of the stack with no layer, for an unknown cause. So the zero of these shifts is unsure by about that much, and those from the blank were mostly more negative than the measured ones.", "threshold_shift_of_all_cells_V": {"mean": -0.603, "standard_error": 0.077, "cells": 122, "mean_from_the_stack_with_no_layer": -0.338}, "r2SCAN": {"vacuum_step_hafnia_less_silica_eV": -0.357, "slab_gap_eV": 1.308, "highest_filled_state_shares": {"O": 0.95, "Si": 0.0, "Hf": 0.04, "Li": 0.0, "U": 0.0}, "lowest_empty_state_shares": {"O": 0.1, "Si": 0.0, "Hf": 0.0, "Li": 0.0, "U": 0.9}, "threshold_shift_V": -1.06, "largest_force_left_eV_per_angstrom": 0.107, "dopants": {"Li": {"effective_coordination_number": 3.35, "oxygen_bond_angstrom": 1.983, "share_of_its_oxygens_on_Si": 0.5, "share_of_its_oxygens_on_Hf": 0.5}, "U": {"effective_coordination_number": 4.36, "oxygen_bond_angstrom": 2.009, "share_of_its_oxygens_on_Si": 0.32, "share_of_its_oxygens_on_Hf": 0.53}}, "Si_O_Si_bridges": 42, "oxygens_on_one_Si": 12, "O_O_bonds": 0}, "structure_from_the_learned_potentials": {"cell_angstrom": [10.5, 10.5, 29.0], "elements": "O O O O O O Si O O O O O Si Si O O Si O O Si O O Si Si O O O Si O Si Si O O O O O Si O O O Si O O Si Si Si O Si Si Si Si Si O O Si Si O O O O O Si O O Si O O O O O O O Hf O Hf Hf O Hf Hf Hf O Hf O O O O O O O Hf Hf O Hf Hf O O O O Hf O O O Hf O O O O Hf O O O O O Hf O O O Hf Hf Hf O Hf O O O Hf Hf O O O O O O O O O O Hf Hf O O O Hf O O O Li O Li O U O O Li O O U Li U O O U O O O O", "tags": "1101110100001111010000111111010101100110101000101111100111111001100000012111212122221221212121112122112121121112211121111222212211221222212111221111111111111111111111", "positions_angstrom": [[7.369, 2.48, 11.587], [1.675, 8.154, 11.8], [5.738, 10.232, 6.293], [2.826, 3.82, 18.739], [4.451, 4.46, 16.701], [3.881, 10.352, 10.659], [6.43, 6.566, 7.521], [5.34, 1.611, 12.989], [1.25, 0.537, 7.406], [0.655, 1.933, 5.286], [3.642, 8.702, 6.731], [6.142, 5.999, 9.043], [6.535, 4.961, 13.779], [5.099, 6.846, 10.019], [10.03, 1.441, 9.143], [3.026, 10.032, 16.35], [0.728, 7.141, 7.922], [2.268, 1.764, 9.478], [9.621, 7.134, 5.376], [8.644, 1.46, 8.261], [10.139, 5.967, 7.68], [3.02, 0.403, 5.613], [9.058, 7.88, 16.093], [9.502, 9.909, 12.492], [5.037, 9.595, 12.912], [6.44, 0.195, 10.745], [9.858, 6.829, 11.932], [9.324, 6.13, 13.308], [0.461, 9.756, 5.181], [3.966, 5.431, 12.479], [0.999, 1.764, 8.443], [5.645, 8.176, 10.786], [2.16, 6.698, 7.27], [0.713, 7.365, 9.547], [4.97, 2.153, 9.937], [4.944, 6.432, 6.807], [1.363, 0.512, 5.79], [7.556, 2.272, 9.161], [7.988, 9.98, 12.991], [7.773, 0.113, 8.034], [3.764, 1.077, 9.588], [8.379, 9.39, 5.864], [4.216, 1.871, 17.457], [7.14, 9.61, 6.921], [4.124, 10.233, 6.671], [3.674, 7.267, 7.442], [5.264, 4.509, 12.887], [10.28, 2.947, 6.271], [0.255, 7.844, 11.019], [5.25, 9.685, 11.286], [1.627, 9.025, 13.164], [6.526, 1.798, 10.357], [5.094, 8.433, 15.482], [0.056, 8.493, 7.327], [9.87, 8.713, 5.874], [0.903, 1.205, 13.549], [0.027, 9.109, 13.514], [9.84, 9.22, 11.033], [6.219, 5.908, 15.056], [10.457, 4.978, 13.61], [10.117, 0.948, 12.534], [9.252, 5.818, 6.324], [8.962, 2.128, 6.809], [9.074, 7.046, 14.644], [0.992, 4.121, 12.556], [9.746, 4.379, 5.68], [3.961, 7.389, 9.037], [6.796, 8.162, 7.585], [7.65, 5.815, 6.729], [4.055, 0.388, 8.164], [0.745, 3.134, 7.586], [2.072, 0.138, 12.98], [5.455, 6.627, 22.289], [5.302, 3.471, 19.368], [7.255, 6.968, 19.111], [0.973, 10.182, 16.765], [5.454, 2.743, 23.763], [4.408, 5.157, 18.656], [3.704, 4.039, 23.393], [7.878, 0.624, 16.565], [1.955, 2.744, 23.765], [7.206, 9.29, 23.39], [0.205, 0.261, 22.004], [7.204, 2.79, 21.808], [8.993, 4.579, 16.408], [5.457, 7.996, 23.76], [5.454, 10.436, 23.815], [3.475, 1.731, 14.856], [3.702, 2.789, 21.808], [0.159, 7.86, 19.559], [3.705, 9.29, 23.39], [0.512, 6.419, 18.287], [7.202, 4.04, 23.392], [9.698, 4.986, 18.235], [1.675, 1.432, 17.744], [6.074, 6.038, 17.711], [3.705, 0.262, 22.001], [7.748, 4.552, 18.836], [8.952, 6.626, 22.29], [0.208, 8.04, 21.804], [8.062, 9.174, 15.93], [8.624, 8.767, 19.432], [0.205, 9.287, 23.391], [1.21, 3.786, 16.297], [3.706, 5.512, 22.003], [2.047, 7.267, 20.208], [5.64, 1.145, 20.242], [1.954, 6.626, 22.288], [6.175, 0.494, 15.237], [8.551, 1.59, 14.761], [7.015, 0.54, 18.322], [8.955, 7.995, 23.761], [8.954, 10.436, 23.819], [7.05, 2.612, 19.237], [10.394, 3.287, 18.968], [5.96, 8.619, 19.289], [0.205, 2.787, 21.81], [7.219, 9.997, 19.959], [0.115, 1.294, 19.19], [3.842, 8.182, 19.605], [3.596, 10.078, 19.241], [5.456, 1.376, 22.29], [3.706, 8.039, 21.806], [1.954, 5.185, 23.816], [5.454, 5.186, 23.817], [7.018, 4.582, 16.592], [1.954, 1.376, 22.292], [8.956, 2.745, 23.765], [3.645, 7.056, 17.926], [7.146, 2.639, 17.183], [8.951, 5.186, 23.819], [7.203, 5.512, 22.003], [0.699, 9.696, 18.86], [7.208, 8.04, 21.805], [1.954, 7.994, 23.759], [7.207, 0.264, 22.002], [1.955, 10.435, 23.818], [3.761, 1.541, 19.419], [0.204, 4.04, 23.394], [9.7, 0.75, 17.384], [5.294, 6.425, 20.13], [9.056, 6.423, 20.082], [8.956, 1.377, 22.293], [0.202, 5.512, 22.005], [0.267, 3.838, 11.209], [6.95, 3.613, 14.605], [9.339, 2.814, 10.879], [8.448, 6.972, 17.335], [10.189, 3.833, 15.184], [0.031, 8.471, 16.398], [2.802, 2.973, 16.705], [4.121, 6.671, 13.488], [2.492, 4.786, 12.526], [1.418, 3.623, 20.098], [7.84, 5.504, 12.954], [1.234, 2.768, 13.483], [7.06, 1.604, 13.576], [6.974, 8.916, 14.329], [4.075, 10.4, 14.707], [0.732, 0.778, 15.087], [8.719, 1.25, 20.136], [3.959, 6.899, 15.59], [2.605, 8.586, 14.344], [1.884, 1.602, 20.24], [2.536, 5.842, 15.501], [4.336, 5.826, 10.966]]}, "structure_after_r2SCAN": {"cell_angstrom": [10.5, 10.5, 29.0], "elements": "O O O O O O Si O O O O O Si Si O O Si O O Si O O Si Si O O O Si O Si Si O O O O O Si O O O Si O O Si Si Si O Si Si Si Si Si O O Si Si O O O O O Si O O Si O O O O O O O Hf O Hf Hf O Hf Hf Hf O Hf O O O O O O O Hf Hf O Hf Hf O O O O Hf O O O Hf O O O O Hf O O O O O Hf O O O Hf Hf Hf O Hf O O O Hf Hf O O O O O O O O O O Hf Hf O O O Hf O O O Li O Li O U O O Li O O U Li U O O U O O O O", "tags": "1101110100001111010000111111010101100110101000101111100111111001100000012111212122221221212121112122112121121112211121111222212211221222212111221111111111111111111111", "positions_angstrom": [[7.449, 2.361, 11.632], [1.808, 8.077, 11.767], [5.738, 10.232, 6.293], [3.273, 3.556, 18.94], [4.469, 4.402, 16.751], [3.919, 10.315, 10.646], [6.43, 6.566, 7.521], [5.428, 1.478, 13.144], [1.25, 0.537, 7.406], [0.655, 1.933, 5.286], [3.642, 8.702, 6.731], [6.142, 5.999, 9.043], [6.739, 4.821, 13.788], [5.105, 6.834, 10.011], [10.033, 1.422, 9.143], [3.324, 9.744, 16.352], [0.728, 7.141, 7.922], [2.282, 1.74, 9.468], [9.621, 7.134, 5.376], [8.644, 1.46, 8.261], [10.139, 5.967, 7.68], [3.02, 0.403, 5.613], [9.32, 7.691, 16.04], [9.637, 9.809, 12.49], [5.111, 9.502, 12.869], [6.488, 0.162, 10.742], [9.981, 6.738, 11.877], [9.521, 5.994, 13.252], [0.461, 9.756, 5.181], [4.139, 5.286, 12.499], [0.999, 1.764, 8.443], [5.699, 8.162, 10.729], [2.16, 6.698, 7.27], [0.786, 7.332, 9.528], [4.994, 2.12, 9.991], [4.944, 6.432, 6.807], [1.363, 0.512, 5.79], [7.546, 2.258, 9.157], [8.12, 9.84, 12.974], [7.773, 0.113, 8.034], [3.781, 1.061, 9.597], [8.379, 9.39, 5.864], [4.572, 1.704, 17.55], [7.14, 9.61, 6.921], [4.124, 10.233, 6.671], [3.674, 7.267, 7.442], [5.486, 4.424, 12.845], [10.28, 2.947, 6.271], [0.371, 7.784, 11.008], [5.297, 9.65, 11.246], [1.788, 8.954, 13.126], [6.565, 1.77, 10.38], [5.344, 8.322, 15.358], [0.056, 8.493, 7.327], [9.87, 8.713, 5.874], [1.039, 1.079, 13.581], [0.188, 9.021, 13.487], [9.966, 9.16, 11.02], [6.448, 5.73, 15.098], [10.725, 4.911, 13.512], [10.248, 0.858, 12.539], [9.252, 5.818, 6.324], [8.962, 2.128, 6.809], [9.293, 6.916, 14.575], [1.198, 3.949, 12.524], [9.746, 4.379, 5.68], [3.961, 7.389, 9.037], [6.796, 8.162, 7.585], [7.65, 5.815, 6.729], [4.055, 0.388, 8.164], [0.745, 3.134, 7.586], [2.224, 0.072, 12.948], [5.95, 6.433, 22.324], [5.836, 3.323, 19.351], [7.76, 6.754, 19.105], [1.238, 9.928, 16.736], [5.949, 2.549, 23.797], [4.837, 4.992, 18.769], [4.199, 3.845, 23.427], [8.232, 0.449, 16.57], [2.45, 2.55, 23.799], [7.701, 9.096, 23.424], [0.7, 0.066, 22.038], [7.699, 2.595, 21.842], [9.427, 4.378, 16.148], [5.952, 7.801, 23.795], [5.949, 10.241, 23.849], [3.608, 1.548, 15.0], [4.198, 2.594, 21.842], [0.6, 7.601, 19.604], [4.2, 9.096, 23.424], [0.862, 6.168, 18.311], [7.697, 3.845, 23.427], [10.372, 4.548, 17.924], [1.99, 1.238, 17.65], [6.499, 5.644, 17.818], [4.2, 0.067, 22.035], [8.438, 4.288, 18.688], [9.448, 6.431, 22.325], [0.703, 7.846, 21.838], [8.346, 9.002, 15.924], [9.077, 8.584, 19.333], [0.7, 9.093, 23.426], [1.424, 3.752, 16.584], [4.201, 5.318, 22.038], [2.529, 7.053, 20.207], [6.157, 0.994, 20.286], [2.449, 6.431, 22.322], [6.414, 0.322, 15.253], [8.751, 1.429, 14.738], [7.438, 0.38, 18.35], [9.45, 7.8, 23.796], [9.449, 10.242, 23.854], [7.574, 2.432, 19.212], [10.864, 2.965, 19.011], [6.441, 8.411, 19.315], [0.701, 2.593, 21.845], [7.7, 9.791, 19.977], [0.576, 0.993, 19.253], [4.322, 8.056, 19.652], [4.108, 9.942, 19.298], [5.951, 1.182, 22.324], [4.201, 7.844, 21.84], [2.449, 4.991, 23.85], [5.949, 4.991, 23.851], [7.523, 4.413, 16.55], [2.45, 1.181, 22.326], [9.451, 2.551, 23.8], [4.134, 6.948, 17.944], [7.546, 2.459, 17.137], [9.446, 4.991, 23.853], [7.698, 5.317, 22.037], [1.148, 9.432, 18.81], [7.703, 7.846, 21.839], [2.449, 7.8, 23.794], [7.702, 0.069, 22.037], [2.451, 10.241, 23.852], [4.286, 1.424, 19.552], [0.699, 3.845, 23.429], [10.04, 0.494, 17.423], [5.756, 6.244, 20.17], [9.454, 6.342, 20.21], [9.452, 1.183, 22.328], [0.697, 5.318, 22.039], [0.5, 3.574, 11.191], [7.146, 3.447, 14.583], [9.64, 2.414, 11.041], [8.729, 6.721, 17.231], [10.759, 3.722, 15.054], [0.311, 8.236, 16.335], [3.098, 2.819, 16.896], [4.2, 6.454, 13.598], [2.727, 4.519, 12.516], [1.733, 3.368, 20.26], [8.053, 5.331, 12.953], [1.326, 2.662, 13.592], [7.212, 1.44, 13.608], [7.157, 8.757, 14.415], [4.269, 10.268, 14.691], [0.918, 0.572, 15.09], [9.194, 1.02, 20.159], [4.143, 6.824, 15.67], [2.771, 8.511, 14.3], [2.354, 1.336, 20.254], [2.588, 5.971, 15.676], [4.405, 5.822, 11.01]]}, "run_times": ["melt and quench of 2 cells with the learned potential PET-MAD, 64 runs (166 atoms): 2,204 to 5,526 s each on 4 vCPUs (AMD EPYC, Intel Xeon).", "r²SCAN relaxation, 127 runs (166 atoms): 460 to 5,782 s each on 16 vCPUs (AMD EPYC, Intel Xeon).", "HSE06 single point, 4 runs (166 atoms): 668 to 1,312 s each on 16 vCPUs (AMD EPYC, Intel Xeon)."]}